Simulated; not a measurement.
{"step": "Al(dmap)(CH3)2* → Al(CH3)2* + dmap*", "abbreviations": {"dmap": "1-dimethylamino-2-propoxide, C5H12NO"}, "face": "η₂-CuAl(001)", "about": "Part of a network of reactions for the thermal atomic layer deposition of CuAl on itself. The slab was cut from the crystal at rev-vdW-DF2's lattice (a = 12.064, b = 4.085, c = 6.914 Å), and is 11.3 Å thick, with its lowest 70% of atoms held and Al and Cu outermost. That cell is monoclinic, with β = 124.9°. In rev-vdW-DF2 it had the lowest surface energy of 43 endings of 6 low-index faces that aren't polar, each in its smallest cell, at chemical potentials midway between those of the film's equilibria with its two neighbouring solids. In rev-vdW-DF2's tests of this slab with Cl, CO and an adatom, a finer k-mesh than the energies' moved an energy of adsorption by up to 0.02 eV (1.6%), a wider cell (where the site was the same) by 0.01 eV (1.1%), and more held layers by 0.05 eV (3.6%), where the percentages are of those energies' mean size. The film is taken to be this form of the crystal, though it may grow in another, or be amorphous.", "method": "Plane-wave PAW DFT in our DFT code. rev-vdW-DF2 made the structures and vibrations, from starts that learned potentials proposed, and r²SCAN+rVV10, optB88-vdW and RPBE are single points on those structures. optB88-vdW is close kin to rev-vdW-DF2, so their agreement shows little, and RPBE has no dispersion, so it binds large fragments too weakly. A star marks what is adsorbed. Each fragment is alone in its cell on a clean face, where a film that grows is crowded and rough. Energies are electronic, with no zero-point energy unless they say so. The slab is Al72Cu66, with its lowest 96 atoms held, in a cell of 1.48 nm² by 30 Å, with a dipole correction. Its k-mesh is 2×2 shifted for structures and 3×3 shifted for energies, which are extrapolated from a Gaussian smearing of 0.2 eV. Each energy had a search for lower electronic states. rev-vdW-DF2's also tested for a magnet, and the other methods have spin only where it found one. Wavenumbers are with the slab held still, so by the reduced mass the stretch of a bond to one of its atoms is too low, by up to about half where that atom is much the lighter. Reactants and products are each at their lowest found, and apart, from runs that aren't among those timed here. Free molecules and solids were relaxed in rev-vdW-DF2 too, in cells and meshes of their own, and each method has one cutoff for them and the slab. Atoms count as bonded within 1.22 times the sum of their covalent radii plus 0.1 Å, and hollows of different stacking aren't told apart.", "search": "The learned potential PET-MAD began 32 scans, and refined the lowest, which it also tried at 24 other places. Another learned potential climbed from 32 copies of the lowest tops. DFT tried 5 of the lowest paths, and a lower one may exist. Moves between sites and conformers are taken to be faster than the step. One calculator jumped between all these structures, which is the likely cause of any warning on its trajectory's energy.", "known_errors": ["Against 15 barriers of small molecules on Ru, Rh, Ir and NiAl, derived from measurements (three are those of functionals that match molecular beams, one of them RPBE), the mean absolute error was 0.41 eV (46% of the mean size) in rev-vdW-DF2, 0.50 (55%) in r²SCAN+rVV10, 0.35 (39%) in optB88-vdW and 0.16 (18%) in RPBE. On average rev-vdW-DF2 put the 7 from the gas 0.56 eV (77%) too low, the 5 splittings on the surface 0.29 eV (31%) too low and the 3 recombinations 0.28 eV (22%) too high. In rev-vdW-DF2, 29 differences between them of over 0.2 eV (0.87 on average) were 58% off, and 86% had the right sign. So rev-vdW-DF2 missed our pass mark (0.2 eV and 25%, with differences under 50% off and 85% right in sign). RPBE met it. Trends between faces are barely tested. No measured case had a halogen, a precursor or a large ligand, or was on Mo or a silicide.", "In all 26 whole reactions that were checked against tabulated enthalpies (of metal halides, carbonyls and RuO₄), all four methods put the way from the gaseous precursor to the film too far uphill, by a mean 1.6 to 1.9 eV a molecule (47% to 57% of the mean size). Their spread doesn't show this error, and how it's shared among the steps is unknown.", "A random 162 steps were searched again on PET-MAD alone, about three times as hard and from another seed. In rev-vdW-DF2 its top was over 0.1 eV lower (about 14% of a typical barrier) in 24, and that much higher in 11. Only 10 of the lower ones were converged saddles that lead to the products, and those were at most 0.5 eV lower.", "As a test of the program alone, VASP made r²SCAN+rVV10 single points on the same structures for 1099 steps of smaller fragments without spin. Its barriers differed from our DFT code's by a mean 0.004 eV (0.6% of their mean size), and by at most 0.03."], "outcome": "The top is a saddle that was converged on DFT's forces, with a negative curvature along its mode. DFT relaxations from its two sides gave the structures before and after it. Those could stop at 0.05 eV/Å, so either may be a shelf and no true minimum.", "top_above_the_reactants_eV": {"rev-vdW-DF2": 1.04, "r²SCAN+rVV10": 1.21, "optB88-vdW": 0.99, "RPBE": 0.99, "range": "0.22 eV, 21% of their mean size (0.22 eV without RPBE)"}, "top_above_the_free_molecule_eV": {"rev-vdW-DF2": -0.87, "r²SCAN+rVV10": -0.94, "optB88-vdW": -1.0, "RPBE": 0.78, "range": "1.78 eV, 198% of their mean size (0.13 eV without RPBE)", "signs": "differ, but only by RPBE's"}, "reaction_energy_eV": {"rev-vdW-DF2": 0.32, "r²SCAN+rVV10": 0.51, "optB88-vdW": 0.29, "RPBE": 0.14, "range": "0.37 eV, 117% of their mean size (0.22 eV without RPBE)", "signs": "agree"}, "rates": {"about": "By transition-state theory, at kT/h over the highest in free energy of the top and the two sides, with no tunnelling, diffusion or count of equivalent paths. Where two fragments meet, a constant is per site, and is to be multiplied by both coverages. The adsorbate's atoms vibrate harmonically on a rigid slab, with imaginary modes and those under 50 cm⁻¹ raised to that, which understates the entropy of what is loosely bound.", "°C": [200, 300, 400], "forward": {"rev-vdW-DF2_zero_point_change_to_the_top_eV": -0.04, "rev-vdW-DF2_prefactor_over_the_top_at_300_°C_per_s": "1.3e+13", "log10_rate_constant_per_s": {"rev-vdW-DF2": [2.4, 4.3, 5.6], "r²SCAN+rVV10": [0.6, 2.8, 4.3], "optB88-vdW": [2.9, 4.7, 6.0], "RPBE": [3.0, 4.8, 6.0], "range": [2.4, 2.0, 1.7], "range_without_RPBE": [2.3, 1.9, 1.7]}}, "backward": {"rev-vdW-DF2_zero_point_change_to_the_top_eV": -0.01, "rev-vdW-DF2_prefactor_over_the_top_at_300_°C_per_s": "1.3e+12", "log10_rate_constant_per_s": {"rev-vdW-DF2": [4.5, 5.8, 6.7], "r²SCAN+rVV10": [4.7, 6.0, 6.9], "optB88-vdW": [4.7, 6.0, 6.9], "RPBE": [3.2, 4.7, 5.8], "range": [1.5, 1.3, 1.1], "range_without_RPBE": [0.2, 0.2, 0.2]}}, "from_the_gas": {"about": "Of an ideal gas that is trapped at every collision, and then either leaves or takes this step, on 15 sites a nm².", "collisions_per_site_and_s_at_10_Pa": [6400.0, 5800.0, 5400.0], "log10_chance_per_collision": {"rev-vdW-DF2": [0.0, 0.0, -0.3], "r²SCAN+rVV10": [0.0, 0.0, -0.1], "optB88-vdW": [0.0, 0.0, 0.0], "RPBE": [-15.0, -13.4, -12.3], "range": [15.0, 13.4, 12.3], "range_without_RPBE": [0.0, 0.0, 0.3]}}}, "in_rev-vdW-DF2": {"apart": {"Al(dmap)(CH3)2*": "Al to 2 Al and 1 Cu; C to 1 Al; O to 1 Al; N to 1 Al", "Al(CH3)2*": "Al to 3 Al and 2 Cu; C to 1 Al", "dmap*": "O to 2 Al; N to 1 Al"}, "along_the_path": {"before": {"eV_against_the_top_on_the_structures_mesh": -0.78, "parting_Al1–O16_Å": 1.9, "bonded": "Al to 2 Al and 1 Cu; C to 1 Al; O to 1 Al; N to 1 Al"}, "top": {"eV_against_the_top_on_the_structures_mesh": 0.0, "parting_Al1–O16_Å": 2.98, "bonded": "Al to 1 Al and 1 Cu; C to 1 Al; O to 2 Al; N to 1 Al"}, "after": {"eV_against_the_top_on_the_structures_mesh": -0.05, "parting_Al1–O16_Å": 3.78, "bonded": "Al to 2 Al and 1 Cu; C to 1 Al; O to 2 Al; N to 1 Al"}}, "at_the_top": {"bonds_to_the_slab_Å": {"Al1–Cu(s)": [2.31], "Al1–Al(s)": [2.68], "C2–Al(s)": [2.37], "O16–Al(s)": [1.99, 2.05], "N20–Al(s)": [2.21]}, "own_bonds_Å": {"Al1–C2": 2.08, "Al1–C6": 1.98, "C10–C14": 1.52, "C14–O16": 1.45, "C14–C17": 1.54, "C17–N20": 1.5, "N20–C21": 1.49, "N20–C25": 1.49}, "bader_charge_e": -0.7, "bader_charges_e": {"Al1": 1.92, "C2": -0.85, "C6": -0.71, "C10": 0.01, "C14": 0.48, "O16": -1.4, "C17": 0.27, "N20": -1.08, "C21": 0.27, "C25": 0.27}, "work_function_eV": {"clean": 4.1, "with_it": 3.07}, "d_band_centre_of_the_bonded_atoms_when_clean_eV": -3.42, "largest_move_of_a_slab_atom_Å": 0.52, "wavenumbers_cm-1": "44i 57 71 78 96 101 114 140 160 164 178 179 193 207 210 218 251 272 273 308 320 340 395 448 463 467 502 536 577 604 624 630 681 759 820 894 900 957 987 1031 1060 1076 1140 1157 1164 1166 1195 1207 1301 1329 1341 1354 1361 1374 1378 1385 1396 1402 1405 1413 1422 1424 1431 1437 1444 1469 2855 2879 2894 2902 2912 2920 2922 2937 2943 2976 2981 2987 3002 3005 3008 3009 3012 3058", "structure_Å": "Al1 0.00 0.00 2.07; C2 -1.81 0.98 2.38; H3 -2.25 0.18 3.00; H4 -1.48 1.80 3.03; H5 -2.68 1.38 1.82; C6 0.68 -0.34 3.89; H7 1.32 -1.24 3.92; H8 -0.11 -0.44 4.65; H9 1.32 0.51 4.20; C10 -3.31 -2.67 3.33; H11 -3.53 -1.59 3.38; H12 -3.41 -3.09 4.34; H13 -4.07 -3.13 2.67; C14 -1.90 -2.87 2.79; H15 -1.22 -2.28 3.45; O16 -1.78 -2.31 1.46; C17 -1.27 -4.27 2.92; H18 -1.14 -4.44 4.01; H19 -0.26 -4.21 2.48; N20 -1.89 -5.51 2.36; C21 -3.17 -5.83 3.04; H22 -3.47 -6.85 2.76; H23 -3.04 -5.76 4.14; H24 -3.96 -5.14 2.71; C25 -0.94 -6.61 2.70; H26 -1.32 -7.55 2.28; H27 -0.85 -6.69 3.80; H28 0.05 -6.40 2.27; Cu(s) 0.73 -0.34 -0.09; Al(s) -1.34 1.16 0.06; Al(s) -3.29 -1.87 0.15; Al(s) -0.27 -2.63 0.21; Al(s) -2.26 -5.60 0.18"}}, "notes": ["Whatever has over nine atoms other than H is in a wider cell than the rest. Each energy is taken against its own cell's clean slab.", "No barrier was sought between the gas and its adsorbed state."], "run_times": ["a search for a fragment's poses with the learned potential PET-MAD (166 atoms): 2,402 s on 16 vCPUs (Intel Xeon).", "a search for a step's saddles with the learned potential PET-MAD (166 atoms): 4,884 s on 16 vCPUs (Intel Xeon).", "rev-vdW-DF2 search for a saddle and its ends in our DFT code, with the learned potential PET-MAD choosing the steps, 2 runs (166 atoms): 1,849 to 2,560 s each on 16 vCPUs (AMD EPYC, Intel Xeon).", "rev-vdW-DF2 relaxation of a slab in our DFT code (138 atoms): 83 s on 16 vCPUs (AMD EPYC).", "rev-vdW-DF2 single point on a slab in our DFT code, with a search for lower electronic states, 2 runs (138 atoms): 58 to 892 s each on 16 vCPUs (AMD EPYC, Intel Xeon).", "r²SCAN+rVV10 single point on a slab in our DFT code, with a search for lower electronic states, 2 runs (138 to 166 atoms): 311 s each on 16 vCPUs (AMD EPYC).", "optB88-vdW single point on a slab in our DFT code, with a search for lower electronic states, 2 runs (138 to 166 atoms): 194 to 238 s each on 16 vCPUs (Intel Xeon).", "RPBE single point on a slab in our DFT code, with a search for lower electronic states, 2 runs (138 to 166 atoms): 95 to 166 s each on 16 vCPUs (AMD EPYC, Intel Xeon).", "searches for saddles and their ends with a learned potential, and not DFT (166 atoms): 20 s on one shared H100.", "a run of our DFT code that needed more memory (166 atoms): 2,233 s on 16 vCPUs (Intel Xeon).", "rev-vdW-DF2 single point on a slab in our DFT code, with a search for lower electronic states (166 atoms): 546 s on 32 vCPUs (AMD EPYC).", "rev-vdW-DF2 force constants of an adsorbate by finite differences in our DFT code, 5 runs (166 atoms): 931 to 4,872 s each on 16 vCPUs (AMD EPYC, Intel Xeon)."]}